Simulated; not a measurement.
{"property": "core-level binding energies and their shifts (XPS)", "surface": "Si(100)-(2×1), with one F on each dimer atom", "species": "AlMe2(OiPr) (isopropoxodimethylaluminium), after a reaction on the surface. It has become C5H13AlFO (with F from the slab, bonded to the surface's Si). Within the slab 1 Si–F bond opened.", "structure_from": "r²SCAN+rVV10 in our DFT code relaxed it, after a search with a learned potential. That search was for the whole adsorbate and met this product on the way, so other products may lie lower, and the barrier to it wasn't calculated. In that functional it lies at -2.03 eV from the clean slab and the free adsorbate.", "series": ["Core levels of the products of the adsorption of compounds of Al on Si(100)-(2×1), with one F on each dimer atom, changing the ligands", "Core levels of the products of the adsorption of AlMe2(OiPr) on Si(100), changing how the surface is ended"], "slab": "The slab was cut from the bulk crystal, with 7 atomic layers and an H-capped back. The lowest 2 layers and their H are held. Here its cell has 56 Si, 29 H, 8 F, Al, 5 C and O in all, on 1.18 nm², which makes 0.85 of the added species per nm².", "definition": "A binding energy is the energy that takes one electron out of that atom's core shell, with the other electrons relaxed and the nuclei held, as in the main line of an X-ray photoelectron spectrum (XPS). It counts from the clean face's vacuum level, with the substrate's own lines held where they are on the clean face, as spectra are aligned in practice. A measured spectrum counts from the sample's Fermi level, and so lies several eV lower, so it's the distances between the lines here, the substrate's included, that compare with one. A shift is this line less the other, so that a positive one is a higher binding energy. Its initial-state part is the change in the depth of the shell's Kohn–Sham level without a hole, and its final-state part is the rest, which is negative where the hole is better screened. Satellites, multiplets and vibrations are left out.", "method": "Plane-wave PAW DFT in VASP 6.6.1, in r²SCAN, HSE06 and PBEsol, all on that one structure, with a cutoff of 450 eV, real-space projectors, Gaussian smearing of 0.05 eV, a shifted 2×2 mesh, and the Coulomb kernel cut off across the vacuum. The PAW files are Si_GW, H, F, Al_GW, C and O. Each energy is the difference of two self-consistent total energies, with and without the hole (ΔSCF). The hole is spherical and has no spin, and the rest of the core is frozen. The runs have no spin. The electron leaves the slab. Our own classical correction turns the thin slab, with a hole in every cell, into a thick solid with one hole. It treats the hole as a charge in a layered dielectric (after Komsa and Pasquarello, Phys. Rev. Lett. 110, 095505, 2013), whose permittivity is the slab's own answer to a field in r²SCAN. With a hole the bands' fillings are held, with few or no empty bands, so VASP's warnings of too few bands and of their order are expected. The energy is minimised until a step gains under 3 meV, or for at most 16 steps (twice, if those still gain over 30), in PBEsol from the ground state's orbitals, and then in each other functional from the last one's. That aims at the state which grows out of the ground state, though where the hole pulls an empty level down, electrons can drift into it. HSE06 took one point of that mesh, plus r²SCAN's change from there to the whole mesh. Charges are Bader's, from critic2, and count the hole's own. They're only a rough guide to a shift, since a hole makes its atom's basin swell, and the border between two atoms of one element moves easily. So a species' gain of Bader electrons overstates what the hole draws from the slab, most of all where its atom is bonded to the surface. A bond here is a distance within about 0.4 Å of the sum of two covalent radii. For H that is 0.3 Å, so a line's fragment may be named without an H that bridges to the surface.", "scale": "The calculation gives only differences, so each functional is made to match one measured line of each element, which no shift depends on: Al 2p3/2 at 72.7 eV from the Fermi level in aluminium (as given by Preobrajenski et al., 2021), with HSE06 made to match r²SCAN on AlCl3 gas instead; O 1s at 539.9 eV in H2O gas (as given by Ozaki et al., 2016); C 1s at 290.84 eV in CH4 gas (as given by Wang and Chong, 2025); Si 2p3/2 at 107.1 eV in SiH4 gas (our estimate from the 107.3 eV that Ozaki et al., 2016 give for Si 2p, which we take for the doublet's centre); F 1s at 694.31 eV in HF gas (as given by Beach, 1985). ", "known_errors": "Our lab check was on bare and ended faces of Si, Ge, diamond and SiC, small organic molecules on Si and Ge, and bare III–V faces. r²SCAN missed 31 measured shifts between two lines of one element in one sample by 0.12 eV on average, or 25% of their mean size (HSE06 by 0.12 eV and PBEsol by 0.14 eV), and by 0.6 at most, and had the right sign in 24 of the 25 of 0.2 eV or more. It missed 6 distances between lines of unlike elements by 0.17 eV on average, or 0.06% (HSE06 by 0.16 eV and PBEsol by 0.24 eV), and by 0.3 at most. In a change of those from one species or surface to another it missed by 0.23 eV, or 25% of the changes' mean size. That met our own marks. It had no case like this one, with such a species on this sort of substrate, so these values' errors may be larger. The scale of Al is set in a metallic crystal, and carries over to other materials less well. On such scales r²SCAN's binding energies of gases were off from measurements by -0.1 to +0.1 eV for Sn, -1.2 to -0.3 eV for Ti, -1.1 to -0.3 eV for Cr, +0.3 to +0.4 eV for Fe and +0.2 to +0.9 eV for Co (at most 0.3%), and no other element was tested. A distance between such a line and another element's has that error too, and shifts between like compounds should be surer. On the molecules by which we chose the PAW files, r²SCAN's shifts differed on average from those of all-electron PySCF, whose whole core relaxes, by 0.15 eV for Al (6%; 6 molecules; 0.09 eV in the final-state part alone), 0.03 eV for O (2%; 8 molecules; 0.05 eV in the final-state part alone), 0.05 eV for C (1%; 10 molecules; 0.03 eV in the final-state part alone), 0.18 eV for Si (7%; 6 molecules; 0.11 eV in the final-state part alone) and 0.03 eV for F (3%; 8 molecules; 0.01 eV in the final-state part alone). In tests on a few insulators and semiconductors, a line moved by 0.03 eV on average and 0.16 at most with the holes twice as far apart, at the same coverage (21 holes, in PBEsol); by 0.03 eV on average and 0.10 at most with a thicker slab (9 holes, in PBEsol); by 0.01 eV on average and 0.08 at most with a finer k-mesh (15 holes, in PBEsol); by 0.03 eV on average and 0.13 at most with a cutoff of 600 eV and exact projectors (9 holes, in r²SCAN). No shift of a surface species from a free molecule was checked against measurements, and such a one also has the error of the face's vacuum level. The lines are for this coverage, and include the field of the species in the other cells. In three PBEsol tests outside metals, a quarter of the coverage moved a line by 0.14 to 0.37 eV, or 14 to 27% of the species' change to the vacuum level. A line also depends on its structure: bonds 0.02 Å shorter moved one molecule's Hf 4f by 0.22 eV.", "substrate": {"about": "Its own lines are of a hole on one atom near the clean slab's middle, which is only 6 Å under its outermost atoms, moved by their initial-state shifts to the mean of that element's atoms there.", "binding_energy_eV": {"Si 2p3/2": {"r²SCAN": 105.54, "HSE06": 105.72, "PBEsol": 105.63}}, "standard_deviation_of_those_atoms'_levels_in_r²SCAN_eV": {"Si": 0.11}, "electronic_permittivity_in_the_slab's_middle_in_r²SCAN": 11.2, "change_of_the_vacuum_level_from_the_clean_face's_in_r²SCAN_eV": -0.97}, "lines": [{"line": "Al 2p3/2", "atom": "Al1", "which_is": "Al in C5H13AlO, bonded to 2 C and O, and to F of the surface", "atoms_like_it_with_itself": 1, "bond_lengths_ang": {"C": [1.95, 1.95], "O": [1.96], "surface F": [1.74]}, "height_over_the_clean_face's_outermost_heavy_atom_ang": 0.6, "binding_energy_eV": {"r²SCAN": 79.2, "HSE06": 79.18, "PBEsol": 79.03}, "shifts": [{"from": "free AlMe2(OiPr)'s Al bonded to O and 2 C", "eV": {"r²SCAN": -0.24, "HSE06": -0.25, "PBEsol": -0.34}, "initial-state_part_in_r²SCAN_eV": 1.1, "final-state_part_in_r²SCAN_eV": -1.34}], "in_r²SCAN": {"bader_charge_without_and_with_the_hole_e": [2.36, 2.57], "species'_gain_of_bader_electrons_with_the_hole": 0.18, "correction_for_the_hole's_images_already_included_eV": 2.95}}, {"line": "O 1s", "atom": "O2", "which_is": "O in C5H13AlO, bonded to C and Al, and to Si of the surface", "atoms_like_it_with_itself": 1, "bond_lengths_ang": {"C": [1.49], "Al": [1.96], "surface Si": [1.7]}, "height_over_the_clean_face's_outermost_heavy_atom_ang": 0.2, "binding_energy_eV": {"r²SCAN": 538.66, "HSE06": 538.67, "PBEsol": 538.65}, "shifts": [{"from": "free AlMe2(OiPr)'s O bonded to C and Al", "eV": {"r²SCAN": 1.86, "HSE06": 1.93, "PBEsol": 1.73}, "initial-state_part_in_r²SCAN_eV": 3.74, "final-state_part_in_r²SCAN_eV": -1.88}], "in_r²SCAN": {"bader_charge_without_and_with_the_hole_e": [-1.45, -0.87], "species'_gain_of_bader_electrons_with_the_hole": 0.19, "correction_for_the_hole's_images_already_included_eV": 2.83}}, {"line": "C 1s", "atom": "C3", "which_is": "C in C5H13AlO, bonded to 3 H and Al", "atoms_like_it_with_itself": 2, "bond_lengths_ang": {"H": [1.09, 1.09, 1.1], "Al": [1.95]}, "height_over_the_clean_face's_outermost_heavy_atom_ang": 1.4, "binding_energy_eV": {"r²SCAN": 288.87, "HSE06": 288.92, "PBEsol": 288.91}, "shifts": [{"from": "free AlMe2(OiPr)'s C bonded to 3 H and Al", "eV": {"r²SCAN": -0.71, "HSE06": -0.69, "PBEsol": -0.76}, "initial-state_part_in_r²SCAN_eV": 0.56, "final-state_part_in_r²SCAN_eV": -1.27}], "in_r²SCAN": {"bader_charge_without_and_with_the_hole_e": [-0.78, -1.35], "species'_gain_of_bader_electrons_with_the_hole": 0.1, "correction_for_the_hole's_images_already_included_eV": 3.08}}, {"line": "C 1s", "atom": "C4", "which_is": "C in C5H13AlO, bonded to H, O and 2 C", "atoms_like_it_with_itself": 1, "bond_lengths_ang": {"H": [1.09], "O": [1.49], "C": [1.51, 1.51]}, "height_over_the_clean_face's_outermost_heavy_atom_ang": 1.5, "doubt": "Its energy was slow to settle, probably as electrons drifted into a level that the hole pulls down. So every functional's value may include some or all of that transfer, and a measured line may be split, or lie higher. ", "binding_energy_eV": {"r²SCAN": 292.84, "HSE06": 292.96, "PBEsol": 292.75}, "shifts": [{"from": "free AlMe2(OiPr)'s C bonded to H, O and 2 C", "eV": {"r²SCAN": 0.94, "HSE06": 1.02, "PBEsol": 0.81}, "initial-state_part_in_r²SCAN_eV": 2.39, "final-state_part_in_r²SCAN_eV": -1.45}], "in_r²SCAN": {"bader_charge_without_and_with_the_hole_e": [0.41, -0.61], "species'_gain_of_bader_electrons_with_the_hole": 0.17, "correction_for_the_hole's_images_already_included_eV": 3.02}}, {"line": "C 1s", "atom": "C5", "which_is": "C in C5H13AlO, bonded to 3 H and C", "atoms_like_it_with_itself": 2, "bond_lengths_ang": {"H": [1.09, 1.09, 1.09], "C": [1.51]}, "height_over_the_clean_face's_outermost_heavy_atom_ang": 1.6, "binding_energy_eV": {"r²SCAN": 290.79, "HSE06": 290.82, "PBEsol": 290.7}, "shifts": [{"from": "free AlMe2(OiPr)'s C bonded to 3 H and C", "eV": {"r²SCAN": 0.5, "HSE06": 0.52, "PBEsol": 0.38}, "initial-state_part_in_r²SCAN_eV": 1.83, "final-state_part_in_r²SCAN_eV": -1.33}], "in_r²SCAN": {"bader_charge_without_and_with_the_hole_e": [0.02, -1.13], "species'_gain_of_bader_electrons_with_the_hole": 0.11, "correction_for_the_hole's_images_already_included_eV": 3.08}}, {"line": "Si 2p3/2", "atom": "Si6", "which_is": "surface Si bonded to 3 Si, and to O of the species", "atoms_like_it_with_itself": 1, "bond_lengths_ang": {"Si": [2.37, 2.37, 2.44], "species O": [1.7]}, "height_over_the_clean_face's_outermost_heavy_atom_ang": -1.4, "binding_energy_eV": {"r²SCAN": 106.71, "HSE06": 106.9, "PBEsol": 106.69}, "shifts": [{"from": "the substrate's own line", "eV": {"r²SCAN": 1.17, "HSE06": 1.18, "PBEsol": 1.06}, "initial-state_part_in_r²SCAN_eV": 0.87, "final-state_part_in_r²SCAN_eV": 0.3}], "in_r²SCAN": {"bader_charge_without_and_with_the_hole_e": [0.89, -0.22], "correction_for_the_hole's_images_already_included_eV": 2.49}}, {"line": "F 1s", "atom": "F7", "which_is": "surface F bonded to Al of the species", "atoms_like_it_with_itself": 1, "bond_lengths_ang": {"species Al": [1.74]}, "height_over_the_clean_face's_outermost_heavy_atom_ang": -1.2, "binding_energy_eV": {"r²SCAN": 690.51, "HSE06": 690.45, "PBEsol": 690.42}, "in_r²SCAN": {"bader_charge_without_and_with_the_hole_e": [-0.89, -0.08], "correction_for_the_hole's_images_already_included_eV": 2.66}}], "agreement_of_the_functionals": {"shifts_whose_sign_they_agree_on": 6, "shifts_whose_sign_they_disagree_on": 0, "their_mean_span": "0.14 eV, or 16% of the shifts' mean size"}, "clean_face's_top_atoms'_binding_energies_in_r²SCAN_eV": ["F bonded to Si, 0.0 Å deep: 691.65", "Si bonded to F and 3 Si, 1.5 Å deep: 106.64", "Si bonded to 4 Si, 2.7 Å deep: 105.44"], "structure": {"about": "In Å, with z along the outward normal. The atoms with lines are numbered, and the rest of the species and the slab's nearest atoms follow.", "cell_ang": [[10.872, 0.0, 0.0], [0.0, 10.872, 0.0], [0.0, 0.0, 24.0]], "atoms": ["Al1 0.00 0.00 0.00", "O2 1.36 -1.36 -0.37", "C3 -1.42 -1.01 0.87", "C4 1.91 -1.91 0.91", "C5 1.55 -3.36 1.04", "Si6 1.78 -1.78 -1.97", "F7 -0.19 0.17 -1.72", "C 1.02 1.44 0.84", "H 0.35 2.24 1.19", "H 1.74 1.90 0.17", "H 1.58 1.11 1.71", "H -2.23 -0.35 1.20", "H -1.08 -1.55 1.76", "H -1.89 -1.75 0.21", "C 3.37 -1.54 1.03", "H 3.74 -1.86 2.01", "H 3.51 -0.47 0.94", "H 3.99 -2.05 0.28", "H 1.36 -1.34 1.66", "H 0.47 -3.49 0.96", "H 2.05 -3.99 0.30", "H 1.87 -3.72 2.02", "F 4.07 -4.08 -0.72", "Si 2.62 0.05 -3.22", "Si -0.05 -2.63 -3.22", "Si 3.50 -3.50 -2.12", "F 4.12 1.41 -0.56", "F -1.41 -4.12 -0.56", "F -1.80 1.79 -0.49", "Si -2.05 2.04 -2.07", "F 1.12 4.41 -0.56", "F -4.41 -1.12 -0.56", "Si -2.92 0.21 -3.25", "Si -0.21 2.91 -3.25", "Si -1.48 -1.21 -4.50", "Si 1.21 1.48 -4.50", "Si -4.73 -0.71 -2.08", "Si 0.71 4.73 -2.08", "Si 4.45 1.00 -2.08", "Si -1.01 -4.45 -2.08", "Si 1.20 -3.92 -4.74", "Si 3.92 -1.20 -4.74"]}, "run_times": ["the ground state of a slab in VASP, in PBEsol and then r²SCAN, with its answer to a field (100 atoms): 476 s on 16 vCPUs (AMD EPYC).", "the ground state of a slab in VASP, in PBEsol and then r²SCAN and then HSE06 (100 atoms): 695 s on 16 vCPUs (AMD EPYC).", "a core hole of a slab in VASP, in PBEsol and then r²SCAN, 7 runs (100 atoms): 224 to 374 s each on 16 vCPUs (AMD EPYC, Intel Xeon).", "a core hole of a slab in VASP, in PBEsol and then r²SCAN and then HSE06, 7 runs (100 atoms): 390 to 653 s each on 16 vCPUs (AMD EPYC, Intel Xeon)."]}